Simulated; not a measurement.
{"formula": "SrSiF6", "space_group": "R-3", "property": "electric field gradients and quadrupole couplings", "method": {"name": "r²SCAN", "program": "dft", "known_error": "In our tests on 74 crystals, 83 quadrupole couplings of various elements lay typically 10% from the measured ones, and within 25% four times in five, though small ones can be far off."}, "notes": ["The gradients are for atoms at rest. Vzz is the tensor's principal value of largest size. A coupling is the size of eQVzz/h, for the isotope's tabulated quadrupole moment Q (Stone, IAEA, INDC(NDS)-0833, 2021).", "The remaining notes are on the crystal's structure and ground state.", "The gap of a halide in r²SCAN is typically 25 to 35% too narrow, by our tests."], "caution": "The crystal's structure or ground state is in some doubt; see the notes after the results.", "structure": {"cell": {"a": 5.164, "c": 14.247}, "sites": [["Si", "3a", 0, 0, 0], ["Sr", "3b", 0, 0, 0.5], ["F", "18f", -0.0807, 0.306, 0.2645]], "relaxed_in": "r²SCAN", "starting_structure": "a guess, made by putting other elements into a known structure and scaling its cell"}, "values": {"sites": {"Si": {"Vzz_1e21_V_per_m2": -0.121, "asymmetry": 0.0}, "Sr": {"Vzz_1e21_V_per_m2": 0.26, "asymmetry": 0.0, "Vzz_axis": "along c", "isotope": "87Sr", "quadrupole_coupling_size_MHz": 1.89, "highest_NQR_line_MHz": 0.315}, "F": {"Vzz_1e21_V_per_m2": 11.8, "asymmetry": 0.11}}}, "ground_state": {"method": "r²SCAN", "program": "dft", "energy_above_hull_meV_per_atom": 31, "magnetic_order": "none"}, "notes_on_the_results": {"notes": ["The remaining notes are on the crystal's structure and ground state.", "The crystal's relaxation moved far from the starting structure.", "The crystal lies 31 meV per atom above another structure of this formula, one built by analogy with a form of BaSiF₆, in space group R-3m."]}, "run_times": {"this_property": ["r²SCAN single point with electric field gradients (8 atoms, 7×7×7 k-mesh): 5 s on 4 vCPUs (AMD EPYC)."]}}